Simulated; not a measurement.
{"formula": "LaAu4Ga2Al", "space_group": "R-3m", "property": "plasma frequency and Fermi velocity", "method": {"name": "r²SCAN", "program": "The DFT code and BoltzTraP2 26.3.1", "known_error": "In our tests on 28 metals, its plasma frequencies missed the measured ones by 13% in the median and were mostly too high, most of all in the magnets Fe and FeSn, at 1.7 and 2.6 times the measured."}, "notes": ["BoltzTraP2 interpolated the bands from 391 irreducible k-points. The sums over the Fermi surface are at 300 K, without spin–orbit coupling. The plasma frequency is Drude's, unscreened. All electrons are taken to have one mean free path λ, which isn't calculated. Correlations that make electrons heavier are left out."], "values": {"plasma_frequency_eV": 4.97, "rms_fermi_velocity_1e5_m_per_s": 7.4, "resistivity_times_mean_free_path_1e-16_ohm_m2": 15.9, "lowest_plasma_frequency_eV": 3.61, "highest_plasma_frequency_eV": 5.53, "resistivity_times_mean_free_path_along_best_axis_1e-16_ohm_m2": 13.6, "resistivity_times_mean_free_path_along_worst_axis_1e-16_ohm_m2": 23.7}, "structure": {"cell": {"a": 4.473, "c": 27.15}, "sites": [["La", "3a", 0, 0, 0], ["Au", "6c", 0, 0, 0.1401], ["Au", "6c", 0, 0, 0.4034], ["Ga", "6c", 0, 0, 0.2516], ["Al", "3b", 0, 0, 0.5]], "relaxed_in": "r²SCAN", "starting_structure": "a calculated one from the Alexandria database"}, "ground_state": {"method": "r²SCAN", "program": "dft", "energy_above_hull_meV_per_atom": 84, "magnetic_order": "none"}, "notes_on_the_results": {"notes": ["The plasma frequency is 5.53 eV in the ab plane and 3.61 along c, with a root mean square of 4.97. On their own k-mesh, these sums have 0.34 states per eV and atom at the Fermi level.", "The resistivity times λ is 13.6 × 10⁻¹⁶ Ω m² in the ab plane and 23.7 along c, with a harmonic mean of 15.9."]}, "run_times": {"this_property": ["r²SCAN single point with band energies (8 atoms, 338 k-points, bands at 60 k-points): 15 s on 4 vCPUs (AMD EPYC).", "r²SCAN single point with band energies, 4 runs (8 atoms, 338 k-points): from 13 s (bands at 144 k-points) to 20 s (bands at 320 k-points) on 16 vCPUs (AMD EPYC), summing to 67 s.", "BoltzTraP2, band interpolation and Boltzmann transport, 3 runs (8 atoms, 6 bands): from 9 s (60 irreducible k-points) to 11 s (144 irreducible k-points) on 4 vCPUs (Intel Xeon), summing to 30 s.", "Together these used 21 vCPU-minutes."]}}